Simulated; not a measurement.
{"formula": "La6Ti3S14", "space_group": "P3", "property": "altermagnetism and spin splitting", "method": {"name": "r²SCAN", "program": "dft", "known_error": "Its classing of a given order agreed with a second analysis for all 137 antiferromagnets in our tests, so it is as sure as the calculated order and structure."}, "notes": ["The remaining notes are on the crystal's structure and ground state.", "r²SCAN can choose the wrong magnetic order, or give one to a crystal that really has none."], "caution": "The crystal's structure or ground state is in some doubt; see the notes after the results.", "structure": {"cell": {"a": 10.378, "c": 5.892}, "sites": [["La", "3d", 0.0237, 0.4605, 0], ["La", "3d", 0.3084, 0.2064, 0.4978], ["Ti", "1a", 0, 0, 0.0764], ["Ti", "1b", "1/3", "2/3", 0.583], ["Ti", "1c", "2/3", "1/3", 0.7327], ["S", "1a", 0, 0, 0.6966], ["S", "1b", "1/3", "2/3", 0.203], ["S", "3d", 0.0807, 0.2294, 0.2226], ["S", "3d", 0.1864, 0.7492, 0.7282], ["S", "3d", 0.4266, 0.2473, 0.9674], ["S", "3d", 0.51, 0.0937, 0.5001]], "relaxed_in": "r²SCAN", "starting_structure": "a calculated one from the Alexandria database"}, "values": {"is_altermagnet": false, "largest_spin_moment_within_a_sphere_μB": 1.14}, "ground_state": {"method": "r²SCAN", "program": "dft", "energy_above_hull_meV_per_atom": 16, "magnetic_order": "antiferromagnetic"}, "notes_on_the_results": {"notes": ["In the calculated order, spins are opposed in all of the Ti3–Ti3 pairs at 5.89 Å. An element's sites are numbered as they come in the structure. The real crystal's pattern can be another.", "It isn't an altermagnet, since a translation takes one spin's atoms to the other's, which makes the two spins' bands the same at every k-point. None of the orders that were searched is one.", "The remaining notes are on the crystal's structure and ground state.", "Without a U, the gap in r²SCAN of a compound with moments on an open d shell can be several times too narrow."]}}